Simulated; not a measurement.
{"formula": "AgIn5S8", "space_group": "F-43m", "property": "orbital make-up of the electronic states", "method": {"name": "r²SCAN, with Löwdin's projections of the states", "program": "our DFT code", "known_error": "In our tests on 61 crystals, our DFT code and VASP agreed within 0.05 eV on a centre and 1 point on a share nine times in ten, but another choice of orbitals often changes a share by 10 to 60% of itself, and typically moves a centre by 0.1 eV, or by 0.3 for an early metal's d and 0.7 for a metal's p."}, "notes": ["Our DFT code projects the states on free atoms' orbitals, made orthogonal by Löwdin's method, and our own script averages over energy, so counts and shares are approximate.", "A shell's centre is the mean energy of the middle 80% of its filled states, over all its element's atoms, and its marks are the means around their 10% and 90% points. Its count includes its share of the bonds, so a formally empty shell has one too.", "Energies are from the valence-band top, and states are counted down to −12 eV, or −17 for In 5s, In 5p and S 3p. A shell may have gaps between its marks, so its centre is a mean and needn't be a level. Weight in a distant band can pull a mark far out, and the centre too.", "The shares of the highest filled and the lowest empty state are means over any states that are degenerate with them. Those within 0.3 eV can differ, since a flatter band nearby can outweigh that state.", "The rest of the states lies in shells that aren't named, such as most elements' outer s, or in no orbital, as between the atoms. Most metals' empty p shells aren't projected on, so their neighbours' counts and shares take in part of that weight.", "These states are calculated without spin–orbit coupling, which would split In 5p.", "The remaining notes are on the crystal's structure and ground state.", "r²SCAN puts Cu's and Ag's filled d levels too high, so such a compound's gap is typically 0.6 to 1.1 eV too narrow, and can close."], "caution": "Some of these results are doubtful; see the notes after them.", "structure": {"cell": {"a": 10.882}, "sites": [["Ag", "4a", 0, 0, 0], ["In", "4c", 0.25, 0.25, 0.25], ["In", "16e", 0.6309, 0.6309, 0.6309], ["S", "16e", 0.3839, 0.3839, 0.3839], ["S", "16e", 0.8676, 0.8676, 0.8676]], "relaxed_in": "r²SCAN", "starting_structure": "a calculated one from the Materials Project"}, "values": {"filled_shells": {"Ag 4d": {"electrons_per_atom": 9.8, "centre_eV": -2.68, "lower_mark_eV": -4.0, "upper_mark_eV": -0.7}, "In 5s": {"electrons_per_atom": 0.9, "centre_eV": -6.13, "lower_mark_eV": -12.8, "upper_mark_eV": -3.4}, "In 5p": {"electrons_per_atom": 1.5, "centre_eV": null, "lower_mark_eV": null, "upper_mark_eV": -1.8}, "S 3p": {"electrons_per_atom": 4.7, "centre_eV": -2.54, "lower_mark_eV": -5.3, "upper_mark_eV": -0.6}}, "shares_within_0.3_eV_of_the_valence_band_top_percent": {"S 3p": 72, "Ag 4d": 22, "In 5p": 1, "In 5s": 1, "the rest": 3}, "shares_within_0.3_eV_of_the_conduction_band_bottom_percent": {"In 5s": 52, "S 3p": 14, "In 5p": 9, "the rest": 26}, "shares_of_the_highest_filled_state_percent": {"S 3p": 73, "Ag 4d": 22, "In 5p": 1, "the rest": 3}, "shares_of_the_lowest_empty_state_percent": {"In 5s": 57, "In 5p": 8, "S 3p": 6, "the rest": 29}}, "ground_state": {"method": "r²SCAN", "program": "our DFT code", "energy_above_hull_meV_per_atom": 0, "magnetic_order": "none"}, "notes_on_the_results": {"notes": ["Part of In 5p lies far down, among the s bands, which pull its lower mark down to −13.0 eV, and can pull its centre too, which comes out at −6.04 eV, so neither is given as a value.", "At the conduction-band bottom the band is so light that few k-points lie near it, so the shares within 0.3 eV of it may be off by 10 points.", "The remaining notes are on the crystal's structure and ground state.", "Learned potentials relaxed some other structures of this formula and put them higher, and DFT didn't calculate them, so one may still be lower."]}, "run_times": {"this_property": ["Our DFT code, r²SCAN single point with density of states (14 atoms, 5×5×5 k-mesh, 9×9×9 k-mesh for the density of states): 16 s on 16 vCPUs (AMD EPYC)."]}}